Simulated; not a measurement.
{"series": "Ions by the loss of NMe2 from MH3(NMe2), in the gas", "what_changes": "the central atom, M", "about": "These values are gathered from the members' own records, and the series may have further members that aren't given here. A pair of members is compared in the methods that have both. The methods disagree on it if two put it in opposite orders, each by more than any stated margin, and it's otherwise too close to tell if one is within that margin. Signs are counted likewise. A percentage is null where the mean size is within the margin. Agreement between methods doesn't show that they're right.", "quantities": [{"quantity": "the threshold at 0 K of dissociative attachment, with the electron on what is lost, in eV", "methods_and_checks": ["A threshold is the least energy that an electron has to bring for the parts at rest, with no barrier or resonance calculated, and a negative one means that the step gives out energy. Single points in PySCF, in a triple-zeta basis with diffuse functions (quadruple zeta for CCSD(T)), on ωB97X-D3(BJ) structures, with a shared spin–orbit shift and, unless the value is vertical, zero-point energy. A member may never have been made. Each ion has the lowest form that any start reached. Other isomers weren't searched for, and may lie lower. Thresholds of attachment aren't checked against measurements."], "members": [{"member": "e⁻ + SiH3(NMe2) → SiH3 + NMe2⁻", "ωB97M-V": 3.37, "PBE0-D3(BJ)": 3.2, "r²SCAN-D4": 3.04, "B2GP-PLYP-D3(BJ)": 3.33, "CCSD(T)": 3.32}, {"member": "e⁻ + GeH3(NMe2) → GeH3 + NMe2⁻", "ωB97M-V": 2.51, "PBE0-D3(BJ)": 2.47, "r²SCAN-D4": 2.32, "B2GP-PLYP-D3(BJ)": 2.6, "CCSD(T)": 2.58}, {"member": "e⁻ + SnH3(NMe2) → SnH3 + NMe2⁻", "ωB97M-V": 2.05, "PBE0-D3(BJ)": 2.0, "r²SCAN-D4": 1.86, "B2GP-PLYP-D3(BJ)": 2.12, "CCSD(T)": 2.12}], "agreement": {"margin": 0.05, "all methods": {"on_each_member's_sign": {"agree": 3, "disagree": 0}, "on_each_pair's_order": {"agree": 3, "disagree": 0}}, "PBE0-D3(BJ) against ωB97M-V": {"on_each_member's_sign": {"agree": 3, "disagree": 0}, "on_each_pair's_order": {"agree": 3, "disagree": 0}, "mean_difference": -0.0867, "mean_absolute_difference_as_percent_of_the_mean_size": 3.3, "mean_absolute_difference_in_changes_between_members_as_percent_of_their_mean_size": 9.8}, "r²SCAN-D4 against ωB97M-V": {"on_each_member's_sign": {"agree": 3, "disagree": 0}, "on_each_pair's_order": {"agree": 3, "disagree": 0}, "mean_difference": -0.237, "mean_absolute_difference_as_percent_of_the_mean_size": 9.0, "mean_absolute_difference_in_changes_between_members_as_percent_of_their_mean_size": 10.6}, "B2GP-PLYP-D3(BJ) against ωB97M-V": {"on_each_member's_sign": {"agree": 3, "disagree": 0}, "on_each_pair's_order": {"agree": 3, "disagree": 0}, "mean_difference": 0.04, "mean_absolute_difference_as_percent_of_the_mean_size": 2.5, "mean_absolute_difference_in_changes_between_members_as_percent_of_their_mean_size": 9.8}, "CCSD(T) against ωB97M-V": {"on_each_member's_sign": {"agree": 3, "disagree": 0}, "on_each_pair's_order": {"agree": 3, "disagree": 0}, "mean_difference": 0.03, "mean_absolute_difference_as_percent_of_the_mean_size": 2.4, "mean_absolute_difference_in_changes_between_members_as_percent_of_their_mean_size": 9.1}}}, {"quantity": "the threshold at 0 K of dissociative ionisation, in eV", "methods_and_checks": ["A threshold is the least energy that an electron has to bring for the parts at rest, with no barrier or resonance calculated, and a negative one means that the step gives out energy. Single points in PySCF, in a triple-zeta basis with diffuse functions (quadruple zeta for CCSD(T)), on ωB97X-D3(BJ) structures, with a shared spin–orbit shift and, unless the value is vertical, zero-point energy. A member may never have been made. Each ion has the lowest form that any start reached. Other isomers weren't searched for, and may lie lower. The check that follows covers only the members that are marked as within it. On 16 measured thresholds of dissociative ionisation (of halomethanes, three hydrides and three carbonyls), ωB97M-V is off by a mean of 0.25 eV (2.1%), which passes the limit of 3% that was set beforehand, as do its trends."], "members": [{"member": "e⁻ + SiH3(NMe2) → SiH3⁺ + NMe2 + 2 e⁻", "ωB97M-V": 11.81, "PBE0-D3(BJ)": 11.82, "r²SCAN-D4": 11.78, "B2GP-PLYP-D3(BJ)": 11.81, "CCSD(T)": 11.92}, {"member": "e⁻ + GeH3(NMe2) → GeH3⁺ + NMe2 + 2 e⁻", "ωB97M-V": 10.87, "PBE0-D3(BJ)": 10.88, "r²SCAN-D4": 10.88, "B2GP-PLYP-D3(BJ)": 10.96, "CCSD(T)": 11.06}, {"member": "e⁻ + SnH3(NMe2) → SnH3⁺ + NMe2 + 2 e⁻", "ωB97M-V": 10.08, "PBE0-D3(BJ)": 10.03, "r²SCAN-D4": 10.0, "B2GP-PLYP-D3(BJ)": 10.15, "CCSD(T)": 10.25}], "agreement": {"margin": 0.05, "all methods": {"on_each_member's_sign": {"agree": 3, "disagree": 0}, "on_each_pair's_order": {"agree": 3, "disagree": 0}}, "PBE0-D3(BJ) against ωB97M-V": {"on_each_member's_sign": {"agree": 3, "disagree": 0}, "on_each_pair's_order": {"agree": 3, "disagree": 0}, "mean_difference": -0.01, "mean_absolute_difference_as_percent_of_the_mean_size": 0.2, "mean_absolute_difference_in_changes_between_members_as_percent_of_their_mean_size": 3.5}, "r²SCAN-D4 against ωB97M-V": {"on_each_member's_sign": {"agree": 3, "disagree": 0}, "on_each_pair's_order": {"agree": 3, "disagree": 0}, "mean_difference": -0.0333, "mean_absolute_difference_as_percent_of_the_mean_size": 0.4, "mean_absolute_difference_in_changes_between_members_as_percent_of_their_mean_size": 5.2}, "B2GP-PLYP-D3(BJ) against ωB97M-V": {"on_each_member's_sign": {"agree": 3, "disagree": 0}, "on_each_pair's_order": {"agree": 3, "disagree": 0}, "mean_difference": 0.0533, "mean_absolute_difference_as_percent_of_the_mean_size": 0.5, "mean_absolute_difference_in_changes_between_members_as_percent_of_their_mean_size": 5.2}, "CCSD(T) against ωB97M-V": {"on_each_member's_sign": {"agree": 3, "disagree": 0}, "on_each_pair's_order": {"agree": 3, "disagree": 0}, "mean_difference": 0.157, "mean_absolute_difference_as_percent_of_the_mean_size": 1.4, "mean_absolute_difference_in_changes_between_members_as_percent_of_their_mean_size": 4.6}}}, {"quantity": "the threshold at 0 K of dissociative attachment, with the electron on what remains, in eV", "methods_and_checks": ["A threshold is the least energy that an electron has to bring for the parts at rest, with no barrier or resonance calculated, and a negative one means that the step gives out energy. Single points in PySCF, in a triple-zeta basis with diffuse functions (quadruple zeta for CCSD(T)), on ωB97X-D3(BJ) structures, with a shared spin–orbit shift and, unless the value is vertical, zero-point energy. A member may never have been made. Each ion has the lowest form that any start reached. Other isomers weren't searched for, and may lie lower. Thresholds of attachment aren't checked against measurements."], "members": [{"member": "e⁻ + SiH3(NMe2) → SiH3⁻ + NMe2", "ωB97M-V": 2.39, "PBE0-D3(BJ)": 2.28, "r²SCAN-D4": 2.17, "B2GP-PLYP-D3(BJ)": 2.55, "CCSD(T)": 2.46}, {"member": "e⁻ + GeH3(NMe2) → GeH3⁻ + NMe2", "ωB97M-V": 1.35, "PBE0-D3(BJ)": 1.3, "r²SCAN-D4": 1.15, "B2GP-PLYP-D3(BJ)": 1.54, "CCSD(T)": 1.48}, {"member": "e⁻ + SnH3(NMe2) → SnH3⁻ + NMe2", "ωB97M-V": 0.65, "PBE0-D3(BJ)": 0.57, "r²SCAN-D4": 0.41, "B2GP-PLYP-D3(BJ)": 0.77, "CCSD(T)": 0.74}], "agreement": {"margin": 0.05, "all methods": {"on_each_member's_sign": {"agree": 3, "disagree": 0}, "on_each_pair's_order": {"agree": 3, "disagree": 0}}, "PBE0-D3(BJ) against ωB97M-V": {"on_each_member's_sign": {"agree": 3, "disagree": 0}, "on_each_pair's_order": {"agree": 3, "disagree": 0}, "mean_difference": -0.08, "mean_absolute_difference_as_percent_of_the_mean_size": 5.5, "mean_absolute_difference_in_changes_between_members_as_percent_of_their_mean_size": 3.4}, "r²SCAN-D4 against ωB97M-V": {"on_each_member's_sign": {"agree": 3, "disagree": 0}, "on_each_pair's_order": {"agree": 3, "disagree": 0}, "mean_difference": -0.22, "mean_absolute_difference_as_percent_of_the_mean_size": 15.0, "mean_absolute_difference_in_changes_between_members_as_percent_of_their_mean_size": 2.3}, "B2GP-PLYP-D3(BJ) against ωB97M-V": {"on_each_member's_sign": {"agree": 3, "disagree": 0}, "on_each_pair's_order": {"agree": 3, "disagree": 0}, "mean_difference": 0.157, "mean_absolute_difference_as_percent_of_the_mean_size": 10.7, "mean_absolute_difference_in_changes_between_members_as_percent_of_their_mean_size": 4.0}, "CCSD(T) against ωB97M-V": {"on_each_member's_sign": {"agree": 3, "disagree": 0}, "on_each_pair's_order": {"agree": 3, "disagree": 0}, "mean_difference": 0.0967, "mean_absolute_difference_as_percent_of_the_mean_size": 6.6, "mean_absolute_difference_in_changes_between_members_as_percent_of_their_mean_size": 3.4}}}]}